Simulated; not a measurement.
{"series": "dissociative adsorption, as the crystal changes (reaction: Zn(CH₃)₂(g) → ZnCH₃* + CH₃*; face: (110); cover of the other sites: none; site: two bonded surface atoms)", "what_changes": "the crystal", "about": "These values are gathered from the members' own records, and the series may have further members that aren't given here. A pair of members is compared in the methods that have both. The methods disagree on it if two put it in opposite orders, each by more than any stated margin, and it's otherwise too close to tell if one is within that margin. Signs are counted likewise. A percentage is null where the mean size is within the margin. Agreement between methods doesn't show that they're right.", "quantities": [{"quantity": "the barrier from the lowest earlier minimum on the surface to the saddle, in eV", "methods_and_checks": ["Plane-wave PAW DFT on slabs in the DFT code, with no zero-point terms. A learned potential proposed the structures, r²SCAN+rVV10 converged them, and any other method is a single point on those. This sort of step missed our check against measurements. Against 3 measured activation energies of hydrides' and HCl's sticking on Si(001) and Ge(001), with zero-point terms added and the lowest of our mechanisms for each, r²SCAN+rVV10 was off by 0.33 eV on average (98% of their mean size), and too low in each. On the same structures the error was 0.26 eV (77%) in HSE06-D3(BJ), 0.21 eV (62%) in rev-vdW-DF2, 0.19 eV (57%) in RPBE. An apparent activation energy of sticking is only a rough measure of the saddle's energy from the gas. RPBE has no dispersion term, so can put a state that dispersion binds, as it does a large adsorbed molecule, far too high. The methods' agreement is therefore also counted without it."], "members": [{"member": "AlAs, at two bonded surface atoms (bare Al and bare As)", "note": "A path with no barrier was found."}, {"member": "AlSb, at two bonded surface atoms (bare Al and bare Sb)", "note": "A path with no barrier was found."}, {"member": "GaAs, at two bonded surface atoms (bare Ga and bare As)", "note": "Its own record lists a doubt.", "r²SCAN+rVV10": 0.01, "HSE06-D3(BJ)": 0.0, "rev-vdW-DF2": 0.06, "RPBE": 0.06, "ωB97M-V": 0.02}, {"member": "GaSb, at two bonded surface atoms (bare Ga and bare Sb)", "r²SCAN+rVV10": 0.21, "HSE06-D3(BJ)": 0.26, "rev-vdW-DF2": 0.34, "RPBE": 0.16, "ωB97M-V": 0.37}, {"member": "InAs, at two bonded surface atoms (bare In and bare As)", "r²SCAN+rVV10": 0.43, "HSE06-D3(BJ)": 0.46, "rev-vdW-DF2": 0.37, "RPBE": 0.14, "ωB97M-V": 0.5}, {"member": "InP, at two bonded surface atoms (bare In and bare P)", "r²SCAN+rVV10": 0.42, "HSE06-D3(BJ)": 0.42, "rev-vdW-DF2": 0.33, "RPBE": 0.08, "ωB97M-V": 0.45}, {"member": "InSb, at two bonded surface atoms (bare In and bare Sb)", "note": "Its own record lists a doubt.", "r²SCAN+rVV10": 0.55, "HSE06-D3(BJ)": 0.58, "rev-vdW-DF2": 0.6, "RPBE": 0.39, "ωB97M-V": 0.62}], "agreement": {"margin": 0.03, "all methods but RPBE": {"on_each_member's_sign": {"agree": 4, "disagree": 0, "too_close_to_tell": 1}, "on_each_pair's_order": {"agree": 7, "disagree": 0, "too_close_to_tell": 3}}, "all methods": {"on_each_member's_sign": {"agree": 4, "disagree": 0, "too_close_to_tell": 1}, "on_each_pair's_order": {"agree": 6, "disagree": 1, "too_close_to_tell": 3}}, "HSE06-D3(BJ) against r²SCAN+rVV10": {"on_each_member's_sign": {"agree": 4, "disagree": 0, "too_close_to_tell": 1}, "on_each_pair's_order": {"agree": 9, "disagree": 0, "too_close_to_tell": 1}, "mean_difference": 0.02, "mean_absolute_difference_as_percent_of_the_mean_size": 7.4, "mean_absolute_difference_in_changes_between_members_as_percent_of_their_mean_size": 11.5}, "rev-vdW-DF2 against r²SCAN+rVV10": {"on_each_member's_sign": {"agree": 4, "disagree": 0, "too_close_to_tell": 1}, "on_each_pair's_order": {"agree": 7, "disagree": 0, "too_close_to_tell": 3}, "mean_difference": 0.016, "mean_absolute_difference_as_percent_of_the_mean_size": 23.5, "mean_absolute_difference_in_changes_between_members_as_percent_of_their_mean_size": 42.3}, "ωB97M-V against r²SCAN+rVV10": {"on_each_member's_sign": {"agree": 4, "disagree": 0, "too_close_to_tell": 1}, "on_each_pair's_order": {"agree": 9, "disagree": 0, "too_close_to_tell": 1}, "mean_difference": 0.068, "mean_absolute_difference_as_percent_of_the_mean_size": 21.0, "mean_absolute_difference_in_changes_between_members_as_percent_of_their_mean_size": 26.2}, "RPBE against r²SCAN+rVV10": {"on_each_member's_sign": {"agree": 4, "disagree": 0, "too_close_to_tell": 1}, "on_each_pair's_order": {"agree": 6, "disagree": 1, "too_close_to_tell": 3}, "mean_difference": -0.158, "mean_absolute_difference_as_percent_of_the_mean_size": 54.9, "mean_absolute_difference_in_changes_between_members_as_percent_of_their_mean_size": 78.5}}}, {"quantity": "the largest rise on the whole way from the reactants to the products, any desorption included, in eV", "methods_and_checks": ["Plane-wave PAW DFT on slabs in the DFT code, with no zero-point terms. A learned potential proposed the structures, r²SCAN+rVV10 converged them, and any other method is a single point on those. This sort of step missed our check against measurements. Against 3 measured activation energies of hydrides' and HCl's sticking on Si(001) and Ge(001), with zero-point terms added and the lowest of our mechanisms for each, r²SCAN+rVV10 was off by 0.33 eV on average (98% of their mean size), and too low in each. On the same structures the error was 0.26 eV (77%) in HSE06-D3(BJ), 0.21 eV (62%) in rev-vdW-DF2, 0.19 eV (57%) in RPBE. An apparent activation energy of sticking is only a rough measure of the saddle's energy from the gas. RPBE has no dispersion term, so can put a state that dispersion binds, as it does a large adsorbed molecule, far too high. The methods' agreement is therefore also counted without it."], "members": [{"member": "AlAs, at two bonded surface atoms (bare Al and bare As)", "note": "A path with no barrier was found. The rise from the adsorbed complex is unknown."}, {"member": "AlSb, at two bonded surface atoms (bare Al and bare Sb)", "note": "A path with no barrier was found. The rise from the adsorbed complex is unknown."}, {"member": "GaAs, at two bonded surface atoms (bare Ga and bare As)", "note": "Its own record lists a doubt.", "r²SCAN+rVV10": 0.01, "HSE06-D3(BJ)": 0.0, "rev-vdW-DF2": 0.06, "RPBE": 0.44, "ωB97M-V": 0.02}, {"member": "GaSb, at two bonded surface atoms (bare Ga and bare Sb)", "r²SCAN+rVV10": 0.21, "HSE06-D3(BJ)": 0.26, "rev-vdW-DF2": 0.34, "RPBE": 0.49, "ωB97M-V": 0.37}, {"member": "InAs, at two bonded surface atoms (bare In and bare As)", "r²SCAN+rVV10": 0.43, "HSE06-D3(BJ)": 0.46, "rev-vdW-DF2": 0.37, "RPBE": 0.48, "ωB97M-V": 0.5}, {"member": "InP, at two bonded surface atoms (bare In and bare P)", "r²SCAN+rVV10": 0.42, "HSE06-D3(BJ)": 0.42, "rev-vdW-DF2": 0.33, "RPBE": 0.4, "ωB97M-V": 0.45}, {"member": "InSb, at two bonded surface atoms (bare In and bare Sb)", "note": "Its own record lists a doubt.", "r²SCAN+rVV10": 0.55, "HSE06-D3(BJ)": 0.58, "rev-vdW-DF2": 0.6, "RPBE": 0.66, "ωB97M-V": 0.62}], "agreement": {"margin": 0.03, "all methods but RPBE": {"on_each_member's_sign": {"agree": 4, "disagree": 0, "too_close_to_tell": 1}, "on_each_pair's_order": {"agree": 7, "disagree": 0, "too_close_to_tell": 3}}, "all methods": {"on_each_member's_sign": {"agree": 4, "disagree": 0, "too_close_to_tell": 1}, "on_each_pair's_order": {"agree": 6, "disagree": 2, "too_close_to_tell": 2}}, "HSE06-D3(BJ) against r²SCAN+rVV10": {"on_each_member's_sign": {"agree": 4, "disagree": 0, "too_close_to_tell": 1}, "on_each_pair's_order": {"agree": 9, "disagree": 0, "too_close_to_tell": 1}, "mean_difference": 0.02, "mean_absolute_difference_as_percent_of_the_mean_size": 7.4, "mean_absolute_difference_in_changes_between_members_as_percent_of_their_mean_size": 11.5}, "rev-vdW-DF2 against r²SCAN+rVV10": {"on_each_member's_sign": {"agree": 4, "disagree": 0, "too_close_to_tell": 1}, "on_each_pair's_order": {"agree": 7, "disagree": 0, "too_close_to_tell": 3}, "mean_difference": 0.016, "mean_absolute_difference_as_percent_of_the_mean_size": 23.5, "mean_absolute_difference_in_changes_between_members_as_percent_of_their_mean_size": 42.3}, "ωB97M-V against r²SCAN+rVV10": {"on_each_member's_sign": {"agree": 4, "disagree": 0, "too_close_to_tell": 1}, "on_each_pair's_order": {"agree": 9, "disagree": 0, "too_close_to_tell": 1}, "mean_difference": 0.068, "mean_absolute_difference_as_percent_of_the_mean_size": 21.0, "mean_absolute_difference_in_changes_between_members_as_percent_of_their_mean_size": 26.2}, "RPBE against r²SCAN+rVV10": {"on_each_member's_sign": {"agree": 4, "disagree": 0, "too_close_to_tell": 1}, "on_each_pair's_order": {"agree": 6, "disagree": 2, "too_close_to_tell": 2}, "mean_difference": 0.17, "mean_absolute_difference_as_percent_of_the_mean_size": 54.9, "mean_absolute_difference_in_changes_between_members_as_percent_of_their_mean_size": 86.9}}}, {"quantity": "the saddle's energy from the gas, in eV", "methods_and_checks": ["Plane-wave PAW DFT on slabs in the DFT code, with no zero-point terms. A learned potential proposed the structures, r²SCAN+rVV10 converged them, and any other method is a single point on those. This sort of step missed our check against measurements. Against 3 measured activation energies of hydrides' and HCl's sticking on Si(001) and Ge(001), with zero-point terms added and the lowest of our mechanisms for each, r²SCAN+rVV10 was off by 0.33 eV on average (98% of their mean size), and too low in each. On the same structures the error was 0.26 eV (77%) in HSE06-D3(BJ), 0.21 eV (62%) in rev-vdW-DF2, 0.19 eV (57%) in RPBE. An apparent activation energy of sticking is only a rough measure of the saddle's energy from the gas. RPBE has no dispersion term, so can put a state that dispersion binds, as it does a large adsorbed molecule, far too high. The methods' agreement is therefore also counted without it."], "members": [{"member": "AlAs, at two bonded surface atoms (bare Al and bare As)", "note": "A path with no barrier was found."}, {"member": "AlSb, at two bonded surface atoms (bare Al and bare Sb)", "note": "A path with no barrier was found."}, {"member": "GaAs, at two bonded surface atoms (bare Ga and bare As)", "note": "Its own record lists a doubt.", "r²SCAN+rVV10": -0.57, "HSE06-D3(BJ)": -0.67, "rev-vdW-DF2": -0.23, "RPBE": 0.44, "ωB97M-V": -0.48}, {"member": "GaSb, at two bonded surface atoms (bare Ga and bare Sb)", "r²SCAN+rVV10": -0.48, "HSE06-D3(BJ)": -0.58, "rev-vdW-DF2": -0.15, "RPBE": 0.49, "ωB97M-V": -0.4}, {"member": "InAs, at two bonded surface atoms (bare In and bare As)", "r²SCAN+rVV10": -0.41, "HSE06-D3(BJ)": -0.48, "rev-vdW-DF2": -0.16, "RPBE": 0.48, "ωB97M-V": -0.36}, {"member": "InP, at two bonded surface atoms (bare In and bare P)", "r²SCAN+rVV10": -0.57, "HSE06-D3(BJ)": -0.63, "rev-vdW-DF2": -0.29, "RPBE": 0.4, "ωB97M-V": -0.51}, {"member": "InSb, at two bonded surface atoms (bare In and bare Sb)", "note": "Its own record lists a doubt.", "r²SCAN+rVV10": -0.19, "HSE06-D3(BJ)": -0.28, "rev-vdW-DF2": 0.09, "RPBE": 0.66, "ωB97M-V": -0.17}], "agreement": {"margin": 0.03, "all methods but RPBE": {"on_each_member's_sign": {"agree": 4, "disagree": 1}, "on_each_pair's_order": {"agree": 8, "disagree": 1, "too_close_to_tell": 1}}, "all methods": {"on_each_member's_sign": {"agree": 0, "disagree": 5}, "on_each_pair's_order": {"agree": 8, "disagree": 1, "too_close_to_tell": 1}}, "HSE06-D3(BJ) against r²SCAN+rVV10": {"on_each_member's_sign": {"agree": 5, "disagree": 0}, "on_each_pair's_order": {"agree": 9, "disagree": 0, "too_close_to_tell": 1}, "mean_difference": -0.084, "mean_absolute_difference_as_percent_of_the_mean_size": 18.9, "mean_absolute_difference_in_changes_between_members_as_percent_of_their_mean_size": 12.0}, "rev-vdW-DF2 against r²SCAN+rVV10": {"on_each_member's_sign": {"agree": 4, "disagree": 1}, "on_each_pair's_order": {"agree": 8, "disagree": 0, "too_close_to_tell": 2}, "mean_difference": 0.296, "mean_absolute_difference_as_percent_of_the_mean_size": 66.7, "mean_absolute_difference_in_changes_between_members_as_percent_of_their_mean_size": 25.0}, "ωB97M-V against r²SCAN+rVV10": {"on_each_member's_sign": {"agree": 5, "disagree": 0}, "on_each_pair's_order": {"agree": 9, "disagree": 0, "too_close_to_tell": 1}, "mean_difference": 0.06, "mean_absolute_difference_as_percent_of_the_mean_size": 13.5, "mean_absolute_difference_in_changes_between_members_as_percent_of_their_mean_size": 18.5}, "RPBE against r²SCAN+rVV10": {"on_each_member's_sign": {"agree": 0, "disagree": 5}, "on_each_pair's_order": {"agree": 8, "disagree": 0, "too_close_to_tell": 2}, "mean_difference": 0.938, "mean_absolute_difference_as_percent_of_the_mean_size": 211.3, "mean_absolute_difference_in_changes_between_members_as_percent_of_their_mean_size": 43.5}}}, {"quantity": "the adsorption energy, in eV", "methods_and_checks": ["Plane-wave PAW DFT on slabs in the DFT code, with no zero-point terms. A learned potential proposed the structures, r²SCAN+rVV10 converged them, and any other method is a single point on those. This sort of step missed our check against measurements. Against 3 measured activation energies of hydrides' and HCl's sticking on Si(001) and Ge(001), with zero-point terms added and the lowest of our mechanisms for each, r²SCAN+rVV10 was off by 0.33 eV on average (98% of their mean size), and too low in each. On the same structures the error was 0.26 eV (77%) in HSE06-D3(BJ), 0.21 eV (62%) in rev-vdW-DF2, 0.19 eV (57%) in RPBE. An apparent activation energy of sticking is only a rough measure of the saddle's energy from the gas. RPBE has no dispersion term, so can put a state that dispersion binds, as it does a large adsorbed molecule, far too high. The methods' agreement is therefore also counted without it."], "members": [{"member": "AlAs, at two bonded surface atoms (bare Al and bare As)", "r²SCAN+rVV10": -1.44, "HSE06-D3(BJ)": -1.61, "rev-vdW-DF2": -1.0, "RPBE": -0.04, "ωB97M-V": -1.39}, {"member": "AlSb, at two bonded surface atoms (bare Al and bare Sb)", "r²SCAN+rVV10": -1.11, "HSE06-D3(BJ)": -1.25, "rev-vdW-DF2": -0.69, "RPBE": 0.16, "ωB97M-V": -1.04}, {"member": "GaAs, at two bonded surface atoms (bare Ga and bare As)", "note": "Its own record lists a doubt.", "r²SCAN+rVV10": -0.58, "HSE06-D3(BJ)": -0.66, "rev-vdW-DF2": -0.28, "RPBE": 0.38, "ωB97M-V": -0.5}, {"member": "GaSb, at two bonded surface atoms (bare Ga and bare Sb)", "r²SCAN+rVV10": -0.7, "HSE06-D3(BJ)": -0.85, "rev-vdW-DF2": -0.49, "RPBE": 0.33, "ωB97M-V": -0.77}, {"member": "InAs, at two bonded surface atoms (bare In and bare As)", "r²SCAN+rVV10": -0.84, "HSE06-D3(BJ)": -0.93, "rev-vdW-DF2": -0.54, "RPBE": 0.35, "ωB97M-V": -0.86}, {"member": "InP, at two bonded surface atoms (bare In and bare P)", "r²SCAN+rVV10": -0.99, "HSE06-D3(BJ)": -1.05, "rev-vdW-DF2": -0.62, "RPBE": 0.32, "ωB97M-V": -0.95}, {"member": "InSb, at two bonded surface atoms (bare In and bare Sb)", "note": "Its own record lists a doubt.", "r²SCAN+rVV10": -0.74, "HSE06-D3(BJ)": -0.86, "rev-vdW-DF2": -0.51, "RPBE": 0.27, "ωB97M-V": -0.79}], "agreement": {"margin": 0.03, "all methods but RPBE": {"on_each_member's_sign": {"agree": 7, "disagree": 0}, "on_each_pair's_order": {"agree": 19, "disagree": 0, "too_close_to_tell": 2}}, "all methods": {"on_each_member's_sign": {"agree": 1, "disagree": 6}, "on_each_pair's_order": {"agree": 14, "disagree": 2, "too_close_to_tell": 5}}, "HSE06-D3(BJ) against r²SCAN+rVV10": {"on_each_member's_sign": {"agree": 7, "disagree": 0}, "on_each_pair's_order": {"agree": 20, "disagree": 0, "too_close_to_tell": 1}, "mean_difference": -0.116, "mean_absolute_difference_as_percent_of_the_mean_size": 12.7, "mean_absolute_difference_in_changes_between_members_as_percent_of_their_mean_size": 14.2}, "rev-vdW-DF2 against r²SCAN+rVV10": {"on_each_member's_sign": {"agree": 7, "disagree": 0}, "on_each_pair's_order": {"agree": 19, "disagree": 0, "too_close_to_tell": 2}, "mean_difference": 0.324, "mean_absolute_difference_as_percent_of_the_mean_size": 35.5, "mean_absolute_difference_in_changes_between_members_as_percent_of_their_mean_size": 31.2}, "ωB97M-V against r²SCAN+rVV10": {"on_each_member's_sign": {"agree": 7, "disagree": 0}, "on_each_pair's_order": {"agree": 20, "disagree": 0, "too_close_to_tell": 1}, "mean_difference": 0.0143, "mean_absolute_difference_as_percent_of_the_mean_size": 5.9, "mean_absolute_difference_in_changes_between_members_as_percent_of_their_mean_size": 20.8}, "RPBE against r²SCAN+rVV10": {"on_each_member's_sign": {"agree": 1, "disagree": 6}, "on_each_pair's_order": {"agree": 15, "disagree": 2, "too_close_to_tell": 4}, "mean_difference": 1.17, "mean_absolute_difference_as_percent_of_the_mean_size": 127.7, "mean_absolute_difference_in_changes_between_members_as_percent_of_their_mean_size": 59.2}}}, {"quantity": "the reaction energy, in eV", "methods_and_checks": ["Plane-wave PAW DFT on slabs in the DFT code, with no zero-point terms. A learned potential proposed the structures, r²SCAN+rVV10 converged them, and any other method is a single point on those. This sort of step missed our check against measurements. Against 3 measured activation energies of hydrides' and HCl's sticking on Si(001) and Ge(001), with zero-point terms added and the lowest of our mechanisms for each, r²SCAN+rVV10 was off by 0.33 eV on average (98% of their mean size), and too low in each. On the same structures the error was 0.26 eV (77%) in HSE06-D3(BJ), 0.21 eV (62%) in rev-vdW-DF2, 0.19 eV (57%) in RPBE. An apparent activation energy of sticking is only a rough measure of the saddle's energy from the gas. RPBE has no dispersion term, so can put a state that dispersion binds, as it does a large adsorbed molecule, far too high. The methods' agreement is therefore also counted without it."], "members": [{"member": "AlAs, at two bonded surface atoms (bare Al and bare As)", "r²SCAN+rVV10": -1.64, "HSE06-D3(BJ)": -1.84, "rev-vdW-DF2": -1.4, "RPBE": -0.64, "ωB97M-V": -1.7}, {"member": "AlSb, at two bonded surface atoms (bare Al and bare Sb)", "r²SCAN+rVV10": -1.5, "HSE06-D3(BJ)": -1.73, "rev-vdW-DF2": -1.29, "RPBE": -0.6, "ωB97M-V": -1.62}, {"member": "GaAs, at two bonded surface atoms (bare Ga and bare As)", "note": "Its own record lists a doubt.", "r²SCAN+rVV10": -1.38, "HSE06-D3(BJ)": -1.57, "rev-vdW-DF2": -1.08, "RPBE": -0.33, "ωB97M-V": -1.42}, {"member": "GaSb, at two bonded surface atoms (bare Ga and bare Sb)", "r²SCAN+rVV10": -1.2, "HSE06-D3(BJ)": -1.43, "rev-vdW-DF2": -0.93, "RPBE": -0.24, "ωB97M-V": -1.29}, {"member": "InAs, at two bonded surface atoms (bare In and bare As)", "r²SCAN+rVV10": -1.1, "HSE06-D3(BJ)": -1.28, "rev-vdW-DF2": -0.83, "RPBE": -0.14, "ωB97M-V": -1.17}, {"member": "InP, at two bonded surface atoms (bare In and bare P)", "r²SCAN+rVV10": -1.33, "HSE06-D3(BJ)": -1.48, "rev-vdW-DF2": -1.08, "RPBE": -0.36, "ωB97M-V": -1.36}, {"member": "InSb, at two bonded surface atoms (bare In and bare Sb)", "note": "Its own record lists a doubt.", "r²SCAN+rVV10": -0.87, "HSE06-D3(BJ)": -1.08, "rev-vdW-DF2": -0.64, "RPBE": 0.0, "ωB97M-V": -0.99}], "agreement": {"margin": 0.03, "all methods but RPBE": {"on_each_member's_sign": {"agree": 7, "disagree": 0}, "on_each_pair's_order": {"agree": 20, "disagree": 0, "too_close_to_tell": 1}}, "all methods": {"on_each_member's_sign": {"agree": 6, "disagree": 0, "too_close_to_tell": 1}, "on_each_pair's_order": {"agree": 20, "disagree": 0, "too_close_to_tell": 1}}, "HSE06-D3(BJ) against r²SCAN+rVV10": {"on_each_member's_sign": {"agree": 7, "disagree": 0}, "on_each_pair's_order": {"agree": 21, "disagree": 0}, "mean_difference": -0.199, "mean_absolute_difference_as_percent_of_the_mean_size": 15.4, "mean_absolute_difference_in_changes_between_members_as_percent_of_their_mean_size": 10.9}, "rev-vdW-DF2 against r²SCAN+rVV10": {"on_each_member's_sign": {"agree": 7, "disagree": 0}, "on_each_pair's_order": {"agree": 20, "disagree": 0, "too_close_to_tell": 1}, "mean_difference": 0.253, "mean_absolute_difference_as_percent_of_the_mean_size": 19.6, "mean_absolute_difference_in_changes_between_members_as_percent_of_their_mean_size": 11.6}, "ωB97M-V against r²SCAN+rVV10": {"on_each_member's_sign": {"agree": 7, "disagree": 0}, "on_each_pair's_order": {"agree": 21, "disagree": 0}, "mean_difference": -0.0757, "mean_absolute_difference_as_percent_of_the_mean_size": 5.9, "mean_absolute_difference_in_changes_between_members_as_percent_of_their_mean_size": 14.0}, "RPBE against r²SCAN+rVV10": {"on_each_member's_sign": {"agree": 6, "disagree": 0, "too_close_to_tell": 1}, "on_each_pair's_order": {"agree": 20, "disagree": 0, "too_close_to_tell": 1}, "mean_difference": 0.959, "mean_absolute_difference_as_percent_of_the_mean_size": 74.4, "mean_absolute_difference_in_changes_between_members_as_percent_of_their_mean_size": 22.8}}}]}